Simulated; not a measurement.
{"formula": "PdAs2O6", "space_group": "P-31m", "property": "magnetic ordering temperature, exchange couplings and magnons", "method": {"name": "r²SCAN fit to collinear orders' energies, with a classical Monte Carlo", "program": "The DFT code and UppASD 6.0.2", "known_error": "On insulators in our tests, it came within a quarter of the measured ordering temperature for 8 of 17, and was mostly too high."}, "notes": ["The couplings are from the energies of collinear orders, with the relaxed crystal held. 18 runs were made, in cells of up to 36 atoms. The k-meshes have 24 to 75 points.", "The magnons are from linear spin-wave theory without anisotropy.", "The Curie–Weiss temperature is much rougher than an ordering temperature, and can have the wrong sign where couplings compete.", "A coupling's neighbours are the number of such pairs that an atom of its first site has, on average.", "With the same couplings, quantum spins S would have mean-field and Curie–Weiss temperatures (S + 1)/S times as large as these classical ones.", "The remaining notes are on the crystal's structure and ground state.", "r²SCAN can choose the wrong magnetic order, or give one to a crystal that really has none."], "caution": "The crystal's structure or ground state is in some doubt; see the notes after the results.", "structure": {"cell": {"a": 4.842, "c": 4.688}, "sites": [["Pd", "1a", 0, 0, 0], ["As", "2d", "1/3", "2/3", 0.5], ["O", "6k", 0.3719, 0, 0.2838]], "relaxed_in": "r²SCAN", "starting_structure": "a calculated one from the Materials Project"}, "values": {"neel_temperature_K": 140, "mean_field_temperature_K": 194, "curie_weiss_temperature_K": -194, "model_keeps_the_order": true, "magnon_bandwidth_meV": 50, "fastest_magnon_speed_km_per_s": 36, "slowest_magnon_speed_km_per_s": 26, "mean_spins_with_what_they_induce_μB": {"Pd": 2.0}, "chief_couplings": [{"pair": "Pd–Pd", "distance_Å": 6.74, "neighbours": 6, "spins": "opposed", "J_meV": -8.3}]}, "measured": ["The measured magnetic order is antiferromagnetic, in ferromagnetic layers that alternate along c, at 5 K, by neutron diffraction, on a powder (Reehuis et al., arXiv:1204.0102, 2012).", "The measured Néel temperature is 140 K, from susceptibility and heat capacity, on a powder (Reehuis et al., arXiv:1204.0102, 2012).", "A real order can be non-collinear, or repeat over a longer distance than any of the few arrangements that are calculated.", "Measured: Néel temperature 150 K (approximate)."], "ground_state": {"method": "r²SCAN", "program": "dft", "energy_above_hull_meV_per_atom": 0, "magnetic_order": "antiferromagnetic"}, "notes_on_the_results": {"notes": ["They are fitted to E = −Σ J e·e over pairs of unit vectors, so a positive J favours parallel spins. There are 6 couplings, out to 9.4 Å, which take in those of longer bonds. Of the couplings, 5 are too small to tell from none, and taken as none. The fit misses the energies by 0.28 meV per spin, where those energies span 50 meV per spin.", "All of one atom's couplings add up to: Pd +50.0 meV. In such a sum each counts as positive where it favours this order. In the model, parallel spins lie 50 meV per spin above this order, with the structure held.", "In the model this order is stable against every small turn, so no spiral, canting or other order lies lower.", "The remaining notes are on the crystal's structure and ground state.", "Without a U, the gap in r²SCAN of a compound with moments on an open d shell can be several times too narrow."]}, "run_times": {"this_property": ["r²SCAN single point, 6 runs (18 atoms, spin-polarised): from 13 s (75 k-points) to 28 s (48 k-points) on 4 vCPUs (Intel Xeon), summing to 2.0 min.", "r²SCAN single point, 12 runs (36 atoms, spin-polarised): from 12 s to 46 s (both of those: 36 k-points) on 16 vCPUs, summing to 4.3 min.", "UppASD, classical Heisenberg Monte Carlo temperature scan with the model's ground state and spin waves (2 spins and 6 couplings per cell, supercells of some thousands of spins): 25 s on 16 vCPUs (AMD EPYC).", "Together these used 84 vCPU-minutes."]}}